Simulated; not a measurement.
{"formula": "YMg2Al", "space_group": "P4/mmm", "property": "plasma frequency and Fermi velocity", "method": {"name": "r²SCAN", "program": "The DFT code and BoltzTraP2 26.3.1", "known_error": "In our tests on 28 metals, its plasma frequencies missed the measured ones by 13% in the median and were mostly too high, most of all in the magnets Fe and FeSn, at 1.7 and 2.6 times the measured."}, "notes": ["BoltzTraP2 interpolated the bands from 210 irreducible k-points. The sums over the Fermi surface are at 300 K, without spin–orbit coupling. The plasma frequency is Drude's, unscreened. All electrons are taken to have one mean free path λ, which isn't calculated. Correlations that make electrons heavier are left out."], "structure": {"cell": {"a": 4.399, "c": 4.737}, "sites": [["Y", "1a", 0, 0, 0], ["Mg", "2e", 0, 0.5, 0.5], ["Al", "1c", 0.5, 0.5, 0]], "relaxed_in": "r²SCAN", "starting_structure": "a calculated one from the Alexandria database"}, "values": {"plasma_frequency_eV": 4.83, "rms_fermi_velocity_1e5_m_per_s": 6.41, "resistivity_times_mean_free_path_1e-16_ohm_m2": 14.4, "lowest_plasma_frequency_eV": 4.18, "highest_plasma_frequency_eV": 5.13, "resistivity_times_mean_free_path_along_best_axis_1e-16_ohm_m2": 12.9, "resistivity_times_mean_free_path_along_worst_axis_1e-16_ohm_m2": 19.0}, "ground_state": {"method": "r²SCAN", "program": "dft", "energy_above_hull_meV_per_atom": 49, "magnetic_order": "none"}, "notes_on_the_results": {"notes": ["The plasma frequency is 5.13 eV in the ab plane and 4.18 along c, with a root mean square of 4.83. On their own k-mesh, these sums have 0.50 states per eV and atom at the Fermi level.", "The resistivity times λ is 12.9 × 10⁻¹⁶ Ω m² in the ab plane and 19.0 along c, with a harmonic mean of 14.4."]}, "run_times": {"this_property": ["r²SCAN single point with band energies, 3 runs (4 atoms, 490 k-points): from 7 s (bands at 90 k-points) to 12 s (bands at 320 k-points) on 4 vCPUs (AMD EPYC), summing to 27 s.", "BoltzTraP2, band interpolation and Boltzmann transport, 2 runs (4 atoms, 5 bands): 7 s (210 irreducible k-points) and 8 s (90 irreducible k-points) on 4 vCPUs (AMD EPYC).", "Together these used 2.8 vCPU-minutes."]}}